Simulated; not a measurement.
{"formula": "LaCo4B", "space_group": "P6/mmm", "property": "surface energy and work function", "of": {"face": "(1 0 -1 0)", "terminations": ["La2Co2, with CoB at 1.49 Å beneath it as cut", "CoB, with 4 Co at 0.76 Å beneath it as cut"]}, "method": {"name": "r²SCAN on a slab", "program": "dft", "known_error": "In our r²SCAN tests on four faces of Fe and Ni, work functions were 0.25 to 1.0 eV too low, and Fe's mean surface energy matched measurement; other magnets' are untested."}, "notes": ["The slab was started in the crystal's magnetic order, and no other was tried at the face.", "The surface stress is rough: in our test on one face of a metal, it went from 0.8 to 1.9 N/m with the mesh and the thickness.", "The moments are sizes, for each element's outermost atoms, however deep those lie. Each is within a sphere whose radius is about 0.4 of its atom's shortest bond, so a change in that bond at the face changes the value by that alone.", "The cut breaks 31.7 La–Co (2.92 to 3.25 Å), 20.2 Co–Co (2.47 to 2.98 Å), 8.7 La–B (2.93 to 3.00 Å) and 5.8 Co–B (2.06 Å) bonds per nm², for the two new faces together.", "The slab's two sides differ, so its energy and stress are their means, and any pair of numbers is in the order of the terminations.", "The slab is bare and stoichiometric. A learned potential (PET-OMat) chose its cut and starting positions, from which r²SCAN relaxed it, with its middle held. A reconstruction may have been missed, and no other thickness was tried.", "The remaining notes are on the crystal's structure and ground state.", "r²SCAN puts the magnetic metals Cr, Fe and Co too low in energy beside many of their compounds, so one that has been made can seem unstable, most of all where that element is among its competing phases.", "r²SCAN can give a metal moments that are too large, or that the real one lacks, and can choose the wrong order."], "caution": "The crystal's structure or ground state is in some doubt; see the notes after the results.", "structure": {"cell": {"a": 5.16, "c": 6.766}, "sites": [["La", "1a", 0, 0, 0], ["La", "1b", 0, 0, 0.5], ["Co", "2c", "1/3", "2/3", 0], ["Co", "6i", 0.5, 0, 0.2888], ["B", "2d", "1/3", "2/3", 0.5]], "relaxed_in": "r²SCAN", "starting_structure": "a calculated one from the Materials Project", "slab": {"atoms": 36, "thickness_A": 13.5, "surface_cell": {"a": 5.12, "b": 6.77, "gamma": 90.0}}}, "values": {"mean_surface_energy_J_per_m2": 1.79, "work_function_eV": [2.93, 5.01], "mean_tensile_surface_stress_averaged_over_directions_N_per_m": 1.8, "outer_atoms_move_out_from_slab_middle_A": [{"La": {"least": -0.1, "greatest": 0.16}, "Co": -0.17}, {"B": -0.08, "Co": -0.26}], "moment_within_spheres_of_topmost_atoms_μB": [{"Co": 1.42}, {"Co": 2.13}], "their_moment_within_spheres_in_the_crystal_μB": [{"Co": 1.0}, {"Co": 1.93}]}, "ground_state": {"method": "r²SCAN", "program": "dft", "energy_above_hull_meV_per_atom": 96, "magnetic_order": "ferromagnetic"}, "notes_on_the_results": {"notes": ["Another cut of this face gives 1.66 J/m², as the mean of its two sides.", "The remaining notes are on the crystal's structure and ground state.", "A distortion to a lower symmetry strains the crystal by up to 1.4% and shifts atoms by up to 0.03 Å, which is averaged out in the structure that is given."]}, "run_times": {"this_property": ["The learned potential PET-OMat, first guess at the structure, which DFT may not use (12 atoms): 9 s on 4 vCPUs (Intel Xeon).", "The learned potential PET-OMat, screening and relaxations of candidate slabs, 3 runs (at most 96 atoms): from 78 s (1 face) to 2.5 min (12 faces) on 16 vCPUs, summing to 5.3 min.", "r²SCAN relaxation in a fixed cell, 3 runs (spin-polarised, cell with vacuum): from 7.4 min (36 atoms, 48 k-points, 8 steps) to 11 min (36 atoms, 48 k-points, 9 steps) on 16 vCPUs, summing to 29 min.", "r²SCAN relaxation in a fixed cell (24 atoms, 64 k-points, spin-polarised, cell with vacuum, 5 steps): 5.0 min on 4 vCPUs (Intel Xeon Platinum 8375C).", "r²SCAN single point, 6 runs (spin-polarised): from 68 s (12 atoms, 1,210 k-points) to 5.8 min (36 atoms, 88 k-points, cell with vacuum) on 16 vCPUs, summing to 18 min.", "r²SCAN single point (36 atoms, 88 k-points, spin-polarised, cell with vacuum): 13 s on one H100 GPU.", "Together these used 14 vCPU-hours and 13 s of an H100.", "These runs were for 4 cuts of its faces together."]}}